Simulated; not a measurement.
{"formula": "Gd4O4Se3", "space_group": "Amm2", "property": "magnetic ground state among collinear orders", "method": {"name": "r²SCAN", "program": "dft", "known_error": "On compounds whose moments are Gd's in our tests, it told rightly whether a magnet has a net moment or is an antiferromagnet in 74 of 88, and gave a net moment to 14 of the 68 antiferromagnets. Its competing phases and elements may have used any of our builds. Put on one zero, their energies agreed within 0.13 meV per atom in nine of ten, but about one magnetic run in fifty ended in another state."}, "notes": ["The moments are spins alone, and a site's is that within a sphere whose radius is about 0.4 of its atom's shortest bond.", "A label such as Gd1 counts that element's sites, in the structure's order.", "The gap in r²SCAN is typically 20 to 30% too narrow, by our tests."], "caution": "Some of these results are doubtful; see the notes after them.", "structure": {"cell": {"a": 8.355, "b": 3.899, "c": 12.6}, "sites": [["Gd", "2a", 0, 0, 0], ["Gd", "2b", 0.5, 0, 0.0169], ["Gd", "4c", 0.2371, 0, 0.6801], ["O", "2a", 0, 0, 0.5869], ["O", "2b", 0.5, 0, 0.6146], ["O", "4c", 0.2444, 0, 0.0848], ["Se", "2a", 0, 0, 0.3108], ["Se", "4c", 0.3525, 0, 0.3535]], "relaxed_in": "r²SCAN", "starting_structure": "a calculated one, made by putting other elements into a structure from the Materials Project or the Crystallography Open Database and relaxing it with the learned potential PET-OMat"}, "values": {"magnetic_order": "ferrimagnetic", "kind_of_order_is_decided_in_this_method": true, "net_moment_μB_per_formula_unit": 0.0, "site_moments_μB": {"Gd1": 6.84, "Gd2": 6.86, "Gd3": -6.86}, "list_of_orders": [{"order": "the ground state's order (spins opposed in all of the Gd2–Gd3 pairs at 3.58 Å, none of the Gd1–Gd2 pairs at 4.18 Å, all of the Gd1–Gd3 pairs at 4.49 Å, all at 5.95 Å and all of the Gd2–Gd3 pairs at 6.17 Å)", "energy_meV_per_magnetic_atom": -5.8}, {"order": "spins opposed in all of the Gd2–Gd3 pairs at 3.58 Å, none of the Gd1–Gd2 pairs at 4.18 Å, none of the Gd1–Gd3 pairs at 4.49 Å, none at 5.95 Å and none of the Gd2–Gd3 pairs at 6.17 Å", "energy_meV_per_magnetic_atom": -4.9}, {"order": "spins opposed in half of the Gd2–Gd3 pairs at 3.58 Å, all of the Gd1–Gd2 pairs at 4.18 Å, half of the Gd1–Gd3 pairs at 4.49 Å, half at 5.95 Å and half of the Gd2–Gd3 pairs at 6.17 Å", "energy_meV_per_magnetic_atom": -4.7}, {"order": "parallel spins", "energy_meV_per_magnetic_atom": 0}]}, "ground_state": {"method": "r²SCAN", "program": "dft", "energy_above_hull_meV_per_atom": 0}, "notes_on_the_results": {"notes": ["By their coarse meshes of k-points, the list's energies can be several meV off.", "Its opposed Gd moments are equal, as in an antiferromagnet, and it counts as ferrimagnetic only because no symmetry relates their sites. Spins are opposed in all of the Gd2–Gd3 pairs at 3.58 Å and in all of the Gd1–Gd3 pairs at 3.59 Å. The pairs that Se bridges at over 140° are Gd–Se–Gd at 5.95 Å (141°) and 6.17 Å (174°), all opposed.", "This is the lowest state found from 15 collinear starts. The list's distances and energies, per Gd, are from rougher runs with fewer k-points, on the structure relaxed from parallel spins. With the full k-points, and relaxed only where that promised a gain, this state lies 5.8 meV per Gd below parallel spins. Relaxing this order promised next to no gain, so its structure is the one to which the parallel start relaxed. The list leaves out further states, from −4.5 up."]}}